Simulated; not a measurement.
{"property": "formation energy and charge levels of a defect in a 2D semiconductor or insulator", "host": "monolayer WS₂ (2H) under 2% biaxial tension", "formula": "WS2", "defect": "an adatom of S", "symbol": "S_ad", "series": ["Adatoms on monolayer WS₂ under 2% biaxial tension, with what is put in changing", "S_ad in monolayer WS₂, with the biaxial strain changing"], "method": "Plane-wave PAW DFT in our DFT code, on a free-standing monolayer that repeats only in its plane, with no symmetry and no vibrations. r²SCAN+rVV10 made 77 rough relaxations in a cell of 48 sites at one k-point, from different sites, remade bonds, random moves and net spins, and from the lowest neutral shapes among 120 relaxations in the learned potential PET-MAD and in another. r²SCAN+rVV10 relaxed the lowest few at each charge in the main cell of 108 sites at Γ, and HSE06, which has no dispersion here, relaxed the lowest few of those, and each charge's shape at the next. r²SCAN+rVV10 also tried HSE06's lowest. rev-vdW-DF2 relaxed only r²SCAN+rVV10's lowest, or failing that HSE06's. Each of these three functionals has its own lattice, which is strained and held. Forces were brought under 0.025 eV/Å. The charges from −2 to +2 were tried. The screened hybrid is a single point on HSE06's structure. It is r²SCAN with a share of exact exchange that follows the sheet's calculated screening, from 6% at short range to 100% at long range. Spin–orbit coupling is only in the values that name it, which are single points with any moment along the normal. Each listed charge's lowest state in the main cell was tested by our DFT code's search for lower electronic states. A charged cell is corrected to a lone defect by our own form of the dielectric-slab correction (after Komsa and others, Phys. Rev. X 4, 031044), with r²SCAN+rVV10's static polarisabilities and the far atoms' potentials.", "lab_check_and_known_error": "This kind missed its lab check for levels, sites and ionisation energies, and passed it for the type of doping. The levels were measured by tunnelling in Mo and W dichalcogenides on substrates, while these sheets are free, and are themselves uncertain by 0.1 to 0.35 eV. With spin–orbit shifts added, HSE06's one-electron levels missed 21 measured depths by 0.30 eV on average (14% of the gap, against a mark of 10%), mostly by being shallower, and ordered 87% of clearly different pairs rightly. Its charge transition levels missed 12 by 0.29 eV (15%), the screened hybrid's by 0.27 (14%), and both ordered only 55% rightly. HSE06 had the measured type of doping in 24 of 26 cases, and the site, shape or spin in 10 of 14, some of them measured on thicker crystals, and two hosts' ionisation energies missed by 3% on average. Before doubtful measurements were set aside those were 25 of 29, 10 of 15 and, for three hosts, 6%. No formation energy was checked against a measurement. In r²SCAN+rVV10, and mostly in Mo and W dichalcogenides, a cell about twice as large moved formation energies and levels by 0.02 eV on average (under 1% of the mean energy or gap), though a shallow carrier's can move by 0.2. In that functional VASP repeated 49 formation energies to 0.02 eV on average (0.7% of their mean size), and 99 levels to under 0.01 eV (0.3% of the gap). In 59 cases from across this kind, a search with three times the starts found an HSE06 state that was over 0.1 eV lower (4% of a typical gap) at 10 of 195 charges, by up to 0.85 eV, though at none in a Mo or W dichalcogenide.", "definitions": "A defect counts as named while its guests stay near their sites and no other atom leaves its own by most of a bond. Other defects of the same atoms, such as swaps, weren't searched in full. Charge transition levels are thermodynamic, between the lowest shapes and spins found at each charge, and include the weakly screened energy of charging a sheet in vacuum. Of the band gaps, only the screened hybrid's and G₀W₀'s have that energy too, so a level just beyond another method's edge (a negative depth) can be inside a free sheet's gap. The screened hybrid's depths can be a few tenths of an eV too large, as its gap is mostly wider than G₀W₀'s and lacks spin–orbit coupling. A substrate or a dielectric would narrow the gap, and make donors and acceptors shallower. A carrier spreads over the cell if its mean weight on the outer half of the atoms is over 60% of that on all. A charge that is only such a carrier isn't counted, and a method that doesn't hold a charge has no value for its levels. A defect that is positive at mid-gap acts as a donor, and one that is negative as an acceptor, while a neutral one may still be a deep trap. There two charges are given where a level lies within 0.1 eV, and a neutral defect's spread carrier counts as given up. The screening length is 2π times the in-plane polarisability. One-electron levels are Kohn–Sham eigenvalues above that method's valence band, aligned by the far atoms with no charge correction. They're among the ten bands on either side of the last filled one, less those that spread over the cell. Without spin or spin–orbit coupling each holds two electrons. HSE06's solid reservoirs have r²SCAN+rVV10's cells, which are scaled to its own minimum unless they hold layers, chains or molecules. In a limit that is rich in one of the host's elements, the monolayer sets the other's, and no further compound is considered. A method in which the monolayer is unstable against its elements has no such limits. Heights count from the bent sheet, and nearest atoms are in Å from the defect's middle, with z along the normal. Moments are Hirshfeld's. A small v is a vacancy.", "notes": ["At the charge +2, r²SCAN+rVV10 didn't hold a further hole at the defect.", "At the charge +1, r²SCAN+rVV10 didn't hold a further hole at the defect.", "At the charge -1, r²SCAN+rVV10 didn't hold a further electron at the defect.", "At the charge -2, r²SCAN+rVV10 didn't hold a further electron at the defect."], "host_values": {"lattice_constants_Å": {"HSE06": [3.222], "r²SCAN+rVV10": [3.233], "rev-vdW-DF2": [3.237]}, "bonds_in_HSE06_Å": {"W–S": [2.41]}, "band_gap_eV": {"HSE06": 1.87, "screened hybrid": 2.42, "r²SCAN+rVV10": 1.47, "rev-vdW-DF2": 1.45, "r²SCAN+rVV10 with spin–orbit coupling": 1.43}, "valence_band_from_the_vacuum_eV": {"HSE06": -6.02, "screened hybrid": -6.32, "r²SCAN+rVV10": -5.82, "rev-vdW-DF2": -5.87, "r²SCAN+rVV10 with spin–orbit coupling": -5.79}, "static_screening_length_in_r²SCAN+rVV10_Å": 39.2, "formation_energy_eV_per_formula_unit": {"HSE06": -2.7, "r²SCAN+rVV10": -2.51, "rev-vdW-DF2": -2.45}}, "formation_energy_when_neutral_eV": {"from α-S": {"HSE06": 1.28, "r²SCAN+rVV10": 1.18, "rev-vdW-DF2": 1.16}, "W-rich": {"HSE06": 2.63, "r²SCAN+rVV10": 2.43, "rev-vdW-DF2": 2.39}, "S-rich": {"HSE06": 1.28, "r²SCAN+rVV10": 1.18, "rev-vdW-DF2": 1.16}}, "energy_released_as_the_free_neutral_atom_joins_the_sheet_eV": {"HSE06": 1.55, "r²SCAN+rVV10": 1.89, "rev-vdW-DF2": 1.99}, "charge_with_the_Fermi_level_at_mid_gap": {"HSE06": "0", "screened hybrid": "0", "r²SCAN+rVV10": "0", "rev-vdW-DF2": "0"}, "charges_stable_within_the_gap": {"HSE06": [0], "screened hybrid": [0]}, "charge_transition_levels": [], "agreement_of_the_methods": "HSE06, r²SCAN+rVV10 and rev-vdW-DF2 agree on the sign of the formation energy from the elements, and span 0.12 eV, or 9% of the largest. HSE06, screened hybrid, r²SCAN+rVV10 and rev-vdW-DF2 agree on its charge at mid-gap.", "states": [{"charge": 0, "method": "HSE06", "net_spin_μB": 0, "structure": "One S lies 1.88 Å beyond the sheet's outer plane of atoms, in line with a site of S along the normal, with 1 S at 1.93 Å.", "Bader_charges_e": ["S -0.17"], "one_electron_levels_in_the_gap_eV": {"HSE06": [], "r²SCAN+rVV10 with spin–orbit coupling": []}, "nearest_atoms": ["S 0.00 0.00 3.41", "S 0.00 0.00 1.48", "S -1.61 2.79 1.53", "S 1.61 2.79 1.53", "S -3.22 0.00 1.53", "S -1.61 -2.79 1.53", "S 1.61 -2.79 1.53", "S 3.22 0.00 1.53"]}], "lowest_neutral_shapes_of_the_search": [{"method": "r²SCAN+rVV10, roughly, in the small cell", "above_the_lowest_eV": 0.0, "net_spin_μB": 0, "structure": "One S lies 1.88 Å beyond the sheet's outer plane of atoms, in line with a site of S along the normal, with 1 S at 1.93 Å."}, {"method": "r²SCAN+rVV10, roughly, in the small cell", "above_the_lowest_eV": 1.71, "net_spin_μB": 0, "structure": "One S lies 0.93 Å beyond the sheet's outer plane of atoms, with 1 S at 1.98 Å and 1 W at 2.53 Å. Of the host's atoms, these have drawn apart: S–W from 2.42 to 3.35 Å."}], "run_times": ["r²SCAN+rVV10 single point in our DFT code (48 atoms): 14 s on 4 vCPUs (AMD EPYC).", "r²SCAN+rVV10 rough relaxations of the search, up to eight in turn, in our DFT code, 13 runs (49 atoms): 119 to 2,421 s each on 4 vCPUs (AMD EPYC, Intel Xeon).", "relaxations with a learned potential, and not DFT (49 atoms): 8 s on one shared H100.", "relaxations with the learned potential PET-MAD, and not DFT (49 atoms): 138 s on 16 vCPUs (AMD EPYC).", "r²SCAN+rVV10 single point in our DFT code, 3 runs (108 to 109 atoms): 24 to 48 s each on 16 vCPUs (AMD EPYC, Intel Xeon 6975P-C).", "r²SCAN+rVV10 relaxation in our DFT code, 11 runs (109 atoms): 50 to 245 s each on 16 vCPUs (AMD EPYC, Intel Xeon).", "HSE06 single point in our DFT code (108 atoms): 12 s on one H200.", "HSE06 relaxation in our DFT code (109 atoms): 15 s on one H100.", "HSE06 search for a lower electronic state in our DFT code (109 atoms): 35 s on one H100.", "r²SCAN+rVV10 search for a lower electronic state in our DFT code (109 atoms): 512 s on 16 vCPUs (Intel Xeon).", "screened hybrid single point in our DFT code (108 atoms): 218 s on 32 vCPUs (AMD EPYC).", "screened hybrid single point with a search for a lower electronic state in our DFT code (109 atoms): 30 s on one H100.", "rev-vdW-DF2 single point in our DFT code (108 atoms): 20 s on 16 vCPUs (AMD EPYC).", "rev-vdW-DF2 relaxation with a search for a lower electronic state in our DFT code (109 atoms): 48 s on 16 vCPUs (AMD EPYC).", "r²SCAN+rVV10 spin–orbit single point in our DFT code (108 atoms): 127 s on 32 vCPUs (Intel Xeon).", "r²SCAN+rVV10 spin–orbit single point with a search for a lower electronic state in our DFT code (109 atoms): 15 s on one H100."]}